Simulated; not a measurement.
{"formula": "Cu2Ga2Te3S", "space_group": "C2", "property": "point defect", "of": {"defect": "Cu on Ga's site"}, "method": {"name": "HSE06 supercell at one k-point, with the atoms held where r²SCAN+rVV10 left them after a search in PBEsol, and corrected for its size", "program": "VASP 6.6.1, with our DFT code for the band gap and the permittivities, and pydefect 0.10.1 for the correction", "known_error": "This sort of defect wasn't checked systematically, but donors' levels deeper than 0.1 eV were 0.3 eV from measured ones on average, and anion vacancies' 0.5 eV."}, "notes": ["Charges from +2 to −4 were calculated, in a supercell of 48 atoms whose images lie 10.9 Å apart. There, at one mean-value k-point, away from Γ, VASP relaxed 24 defect structures with PBEsol, and then, with r²SCAN+rVV10, the best at each charge that the defect held. A relaxation stops, often at its first step in the second functional, once it is predicted to gain under 4 meV more in the first or 8 meV in the second, and that gain is counted. One that runs out of steps may have up to 50 meV left. The size correction (after Kumagai and Oba) uses a static permittivity of 12.4 to 13.4 by axis.", "Where Cu has a partly filled d or f shell, its levels are less sure, since its structures and spins come from semilocal functionals, and a hybrid too can misplace such a shell.", "Only the nearest neighbours are listed, so longer bonds may be left out.", "The remaining notes are on the crystal's structure and ground state.", "r²SCAN+rVV10 puts Cu's and Ag's filled d levels too high, so such a compound's gap is typically 0.6 to 1.1 eV too narrow, and can close."], "caution": "Some of these results are doubtful; see the notes after them.", "structure": {"cell": {"a": 12.885, "b": 5.837, "c": 5.816, "beta": 116.17}, "sites": [["Cu", "4c", 0.113, 0, 0.8357], ["Ga", "4c", 0.1194, 0.4545, 0.3866], ["Te", "2a", 0, 0.7312, 0], ["Te", "4c", 0.2495, 0.7221, 0.7656], ["S", "2b", 0, 0.2252, 0.5]], "relaxed_in": "r²SCAN+rVV10", "starting_structure": "a calculated one, made by putting other elements into a structure from the Materials Project or the Crystallography Open Database and relaxing it with the learned potential PET-OMat"}, "values": {"host_band_gap_eV": 1.48, "stable_charges": [0, -1, -2], "transition_levels": [{"charges": "0/-1", "above_valence_band_eV": null, "below_conduction_band_eV": null}, {"charges": "-1/-2", "above_valence_band_eV": null, "below_conduction_band_eV": null}]}, "ground_state": {"method": "r²SCAN+rVV10", "program": "our DFT code", "energy_above_hull_meV_per_atom": 29, "magnetic_order": "none"}, "notes_on_the_results": {"notes": ["VASP then ran HSE06 on four of the defect's structures and on the perfect cell, with the atoms held. Those are the states that were stable in r²SCAN or might become so, with any other spin that lay lowest in PBEsol but that neither of the two could hold, and the hybrid hasn't tested any other charge. The valence-band top is the perfect cell's highest level, moved by r²SCAN's step from its k-point to the true top, and the gap of 1.5 eV is HSE06's by our DFT code. These values leave out spin–orbit coupling, which narrows the ground state's gap by 0.09 eV.", "A carrier is widely spread in the hybrid. In so small a cell its exchange with itself and the size correction then make its level too deep, so that isn't settled. In our tests such acceptors came out 0.15 to 0.35 eV deeper than measured.", "As the Fermi level rises through the gap, the defect's charge goes from 0 to −1, then −2. (0/−1) isn't settled, and came out 0.23 eV above the valence-band top and 1.24 eV below the conduction-band bottom. (−1/−2) isn't settled, and came out 0.60 eV above the valence-band top and 0.88 eV below the conduction-band bottom. No positive state was found to be stable in the gap (though the crossing (+1/0) lies only 0.04 eV inside the valence band).", "Counting from the valence-band top, the study from r²SCAN+rVV10's energies, in the same gap, has (0/−1) at 0.14 eV; (−1/−2) at 0.44 eV.", "At a charge of −2, it has 1 S at 2.25 Å and 3 Te at 2.57 Å, where Ga had 1 S at 2.34 Å and 3 Te at 2.61 to 2.64 Å. At a charge of −1, with one unpaired electron and 35% of the atoms' spin on two Te and one Cu, it has 1 S at 2.26 Å and 3 Te at 2.57 Å, where Ga had 1 S at 2.34 Å and 3 Te at 2.61 to 2.64 Å. At a charge of 0, it has 1 S at 2.26 Å and 3 Te at 2.55 to 2.58 Å, where Ga had 1 S at 2.34 Å and 3 Te at 2.61 to 2.64 Å.", "At a charge of 0 and −1 a carrier has a wide orbital, which in so small a cell gains up to 0.11 eV too much by exchange with itself, so it may be bound that much less.", "In r²SCAN another spin lay about as low at a charge of 0. The hybrid may not have been run with that spin, so such a charge may be more stable than it seems here."]}, "run_times": {"this_property": ["Our DFT code, r²SCAN single point, 2 runs (8 atoms): 10 s (48 k-points) and 20 s (200 k-points) on 4 vCPUs (AMD EPYC).", "Our DFT code, r²SCAN single point with band energies, 2 runs (8 atoms): 8 s (5×5×5 k-mesh, bands at 4 k-points) and 17 s (135 k-points, bands at 179 k-points) on 16 vCPUs.", "Our DFT code, r²SCAN single point with band energies (8 atoms, 135 k-points, bands at 5 k-points): 18 s on 4 vCPUs (AMD EPYC).", "Our DFT code, HSE06 single point with band energies (8 atoms, 75 k-points, bands at 2 k-points): 91 s on 16 vCPUs (AMD EPYC).", "Our DFT code, r²SCAN DFPT Γ-point phonons, permittivity and Born charges with their ground state (8 atoms, 135 k-points, 320-point k-mesh for the density and further k-points of its own for the field's response): 5.6 min on 4 vCPUs (AMD EPYC 9R45).", "pydefect, finite-size charge corrections, 29 runs: 2 to 3 s each on 4 vCPUs, summing to 62 s.", "Its runs, timed or not, include those on the perfect crystal, and the semilocal search for the defect's structures."]}}